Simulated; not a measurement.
{"formula": "ZrTa2Nb3", "space_group": "P4/mmm", "property": "plasma frequency and Fermi velocity", "method": {"name": "r²SCAN", "program": "The DFT code and BoltzTraP2 26.3.1", "known_error": "In our tests on 28 metals, its plasma frequencies missed the measured ones by 13% in the median and were mostly too high, most of all in the magnets Fe and FeSn, at 1.7 and 2.6 times the measured."}, "notes": ["BoltzTraP2 interpolated the bands from 2842 irreducible k-points. The sums over the Fermi surface are at 300 K, without spin–orbit coupling. The plasma frequency is Drude's, unscreened. All electrons are taken to have one mean free path λ, which isn't calculated. Correlations that make electrons heavier are left out."], "structure": {"cell": {"a": 3.337, "c": 10.139}, "sites": [["Zr", "1a", 0, 0, 0], ["Ta", "2g", 0, 0, 0.3372], ["Nb", "1d", 0.5, 0.5, 0.5], ["Nb", "2h", 0.5, 0.5, 0.1841]], "relaxed_in": "r²SCAN", "starting_structure": "a calculated one from the Alexandria database"}, "values": {"plasma_frequency_eV": 6.33, "rms_fermi_velocity_1e5_m_per_s": 4.33, "resistivity_times_mean_free_path_1e-16_ohm_m2": 5.73, "lowest_plasma_frequency_eV": 4.84, "highest_plasma_frequency_eV": 6.96, "resistivity_times_mean_free_path_along_best_axis_1e-16_ohm_m2": 4.77, "resistivity_times_mean_free_path_along_worst_axis_1e-16_ohm_m2": 9.63}, "ground_state": {"method": "r²SCAN", "program": "dft", "energy_above_hull_meV_per_atom": 58, "magnetic_order": "none"}, "notes_on_the_results": {"notes": ["The plasma frequency is 6.96 eV in the ab plane and 4.84 along c, with a root mean square of 6.33. On their own k-mesh, these sums have 1.54 states per eV and atom at the Fermi level.", "The resistivity times λ is 4.77 × 10⁻¹⁶ Ω m² in the ab plane and 9.63 along c, with a harmonic mean of 5.73."]}, "run_times": {"this_property": ["r²SCAN single point with band energies, 2 runs (6 atoms, 392 k-points): 14 s (bands at 72 k-points) and 18 s (bands at 180 k-points) on 4 vCPUs (AMD EPYC).", "r²SCAN single point with band energies, 8 runs (6 atoms, 392 k-points): from 9 s (bands at 320 k-points) to 19 s (bands at 1,421 k-points) on 16 vCPUs (AMD EPYC), summing to 1.7 min.", "BoltzTraP2, band interpolation and Boltzmann transport, 5 runs (6 atoms, 9 bands): from 6 s (429 irreducible k-points) to 59 s (2,842 irreducible k-points) on 4 vCPUs (Intel Xeon), summing to 97 s.", "Together these used 36 vCPU-minutes."]}}